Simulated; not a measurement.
{"material": "amorphous SiO₂/largely crystalline HfO₂ with an oxide layer of 50% Ag and 50% Sr, at 10.9×10¹⁴ cations/cm²", "family": "thinner and thicker dipole layers between amorphous silica and largely crystalline hafnia", "design": {"dopant": "Ag", "codopant": "Sr", "share": 50, "cations": 12}, "added_cations_1e14_per_cm2": {"Ag": 5.44, "Sr": 5.44}, "method": "Learned potentials made this structure. NEP89 quenched the two films, and PET-MAD relaxed them, and then, with every mass set to 25 u, melted the middle of the stack at 5000 K, held it at 3200 K for 4.5 ps, cooled it to 1400 K in 9 ps and then to 100 K, and relaxed it. r²SCAN at 500 eV (PAW, Γ point, dipole correction) then relaxed it for up to 12 steps, towards 0.12 eV/Å. Atoms tagged 0 stayed where the potentials put them, and those tagged 2 moved as one body. The undoped stacks' and crystalline oxides' values were calculated beforehand in the DFT code, with the same PAW files. A threshold shift is the vacuum step of a blank, which is the same stack with a layer of HfO₂, less this stack's. The blank's layer has as many cations as this one. What HSE06 adds to the blank is taken from a blank with eight. No cell was tested for whether bonds still join the silica to the hafnia.", "check_against_measurements": "At this dose the method failed its check. With La, Al and Y, mean shifts from the blank were 0.37 V off, where predicting no shift gives 0.29, though the three came out in the measured order. From the stack with no layer, which wasn't the check's zero, they were 0.20 V off. The measured values were interpolated or scaled from other doses, and the other elements and quantities are unchecked at this one. No measured shift was compared for Ag. Measured with Sr alone, in other stacks: the most negative of five caps of unknown dose (Kirsch et al., Applied Physics Letters, 2008), whose shifts were 0.25 to 0.6 V in size (Sivasubramani et al., VLSI Symposium 2007).", "limits": "There is no silicon channel, gate metal or fixed charge, and the layer was put at the interface by hand. The potentials have no explicit long-range electrostatics. PET-MAD's energies favour large dipoles more than r²SCAN's do, so it probably exaggerates differences between layers. The slab's free faces can set its gap. The melt's height is fixed by an assumed volume for each oxide, which the added thickness mostly repeats.", "note": "This is one small glass. Its step scatters from glass to glass by 0.6 to 1.2 V, depending on the layer, so only the mean of many is a prediction. A state's shares are as the DFT code divides it among the atoms, and another division would give other shares.", "zero_of_the_shifts": "The blank only adds HfO₂ to HfO₂, which should shift nothing, yet its vacuum step lies 0.41 ± 0.05 V from that of the stack with no layer, for an unknown cause. So the zero of these shifts is unsure by about that much, and those from the blank were mostly more negative than the measured ones.", "threshold_shift_of_all_cells_V": {"mean": -1.502, "standard_error": 0.084, "cells": 121, "mean_from_the_stack_with_no_layer": -1.075}, "r2SCAN": {"vacuum_step_hafnia_less_silica_eV": -2.079, "slab_gap_eV": 2.105, "highest_filled_state_shares": {"Si": 0.03, "O": 0.65, "Hf": 0.0, "Ag": 0.32, "Sr": 0.0}, "lowest_empty_state_shares": {"Si": 0.03, "O": 0.45, "Hf": 0.04, "Ag": 0.35, "Sr": 0.13}, "threshold_shift_V": 0.086, "largest_force_left_eV_per_angstrom": 0.21, "dopants": {"Ag": {"effective_coordination_number": 2.68, "oxygen_bond_angstrom": 2.223, "share_of_its_oxygens_on_Si": 0.75, "share_of_its_oxygens_on_Hf": 0.31}, "Sr": {"effective_coordination_number": 5.43, "oxygen_bond_angstrom": 2.505, "share_of_its_oxygens_on_Si": 0.46, "share_of_its_oxygens_on_Hf": 0.64}}, "Si_O_Si_bridges": 42, "oxygens_on_one_Si": 13, "O_O_bonds": 0}, "structure_from_the_learned_potentials": {"cell_angstrom": [10.5, 10.5, 30.0], "elements": "Si Si Si O O Si O Si O O O O O Si O Si O Si O O O Si O O Si O O O O O Si Si Si O Si Si O Si O O O O Si O Si O O O O O Si Si O O O Si Si O O O Si O O Si O O O O O O O O O O Hf O Hf Hf Hf O O Hf O O O O O O Hf Hf O Hf Hf O O Hf Hf O O Hf Hf Hf O O O Hf O Hf O Hf Hf O O O O O Hf O O Hf O O O O O O O O O O Hf O O O O O Hf O O Hf O O O Hf Ag Ag Sr O O Sr O O O Sr O Sr O O Sr Ag Ag O Ag Ag Sr", "tags": "011111111000010101011101111100100011001111100111110000000001000010010111211122221121122112212122121221212111221211121122111121211211222121222221111111111111111111111", "positions_angstrom": [[6.223, 4.49, 6.604], [5.965, 4.531, 9.597], [9.104, 1.806, 10.707], [4.412, 1.008, 13.914], [0.696, 7.794, 13.7], [0.923, 5.643, 11.164], [0.79, 4.931, 9.688], [10.193, 0.407, 12.319], [9.025, 1.617, 12.377], [4.187, 0.811, 5.954], [7.568, 8.087, 6.056], [6.368, 3.982, 8.132], [7.666, 4.291, 5.856], [6.238, 0.013, 16.183], [9.73, 7.758, 7.537], [5.974, 4.168, 12.41], [4.166, 2.169, 8.148], [7.385, 6.542, 12.941], [9.373, 4.705, 7.791], [6.519, 6.828, 14.259], [1.219, 4.366, 17.064], [5.023, 2.18, 14.773], [4.89, 8.663, 6.409], [0.538, 4.783, 12.455], [2.111, 7.79, 14.576], [6.728, 5.913, 9.916], [2.272, 6.188, 14.769], [6.463, 9.265, 10.438], [3.679, 10.112, 8.247], [10.27, 10.38, 7.264], [7.242, 10.273, 9.438], [9.988, 9.17, 8.278], [6.169, 7.696, 6.864], [6.127, 0.39, 8.429], [6.299, 7.552, 10.138], [4.039, 5.883, 10.94], [9.416, 6.224, 5.507], [9.2, 7.764, 6.002], [9.463, 3.163, 9.944], [8.931, 6.946, 13.219], [5.675, 6.624, 16.894], [10.431, 0.785, 10.699], [10.105, 7.841, 12.542], [8.571, 9.499, 8.955], [10.389, 3.931, 8.803], [2.487, 6.1, 11.218], [7.771, 1.123, 10.173], [6.18, 3.522, 10.913], [9.645, 9.378, 12.327], [6.859, 7.454, 11.756], [9.216, 4.729, 6.161], [3.746, 9.859, 6.627], [6.428, 7.874, 8.488], [5.076, 3.48, 5.999], [2.205, 9.547, 6.087], [0.645, 10.102, 5.931], [0.906, 2.618, 6.262], [0.977, 9.071, 8.898], [0.717, 1.18, 5.459], [4.355, 4.901, 9.685], [3.995, 2.358, 6.528], [5.842, 6.102, 6.566], [2.51, 2.918, 6.136], [4.596, 0.791, 8.91], [4.254, 0.722, 10.471], [0.59, 2.769, 7.882], [10.373, 3.712, 5.585], [0.082, 7.062, 11.202], [10.183, 8.895, 5.236], [0.9, 0.72, 13.306], [7.374, 4.927, 12.744], [4.627, 7.382, 10.541], [9.866, 4.77, 22.942], [4.83, 10.294, 16.972], [8.412, 4.842, 19.198], [10.283, 3.777, 19.697], [1.117, 0.635, 23.235], [6.366, 8.543, 24.332], [2.862, 3.296, 24.334], [6.366, 10.017, 22.943], [4.773, 3.404, 20.513], [9.737, 2.123, 20.615], [6.365, 2.044, 22.749], [1.155, 1.356, 20.917], [6.416, 1.068, 19.067], [4.614, 2.0, 24.707], [1.116, 2.005, 24.707], [4.574, 0.822, 21.03], [6.329, 2.197, 20.695], [9.866, 3.298, 24.334], [2.867, 10.02, 22.948], [9.855, 7.585, 20.58], [6.363, 3.295, 24.334], [3.195, 1.305, 18.743], [1.116, 7.253, 24.708], [9.869, 8.547, 24.336], [4.717, 10.32, 18.989], [2.866, 2.047, 22.749], [8.269, 6.105, 21.136], [4.616, 0.633, 23.234], [4.613, 5.881, 23.227], [7.998, 10.028, 19.374], [6.369, 7.293, 22.745], [4.618, 6.579, 20.981], [8.112, 2.0, 24.705], [2.389, 2.745, 17.279], [8.13, 8.657, 20.931], [3.069, 2.242, 20.584], [8.117, 7.25, 24.701], [1.115, 5.886, 23.231], [6.559, 7.303, 20.637], [1.112, 4.447, 24.761], [7.92, 3.355, 20.496], [1.109, 6.054, 21.034], [8.25, 3.851, 17.501], [4.614, 4.441, 24.755], [1.108, 5.177, 18.961], [1.014, 8.665, 20.79], [9.872, 2.049, 22.75], [2.866, 8.545, 24.334], [9.467, 1.02, 18.983], [1.096, 1.431, 16.792], [9.552, 8.853, 18.892], [8.076, 0.825, 21.128], [8.114, 4.442, 24.756], [6.767, 5.97, 19.173], [9.868, 10.02, 22.947], [7.537, 10.079, 17.121], [8.692, 6.851, 16.111], [6.365, 4.767, 22.942], [2.684, 7.518, 20.632], [9.881, 6.259, 18.928], [4.617, 7.248, 24.701], [2.864, 7.296, 22.747], [9.876, 7.299, 22.748], [5.64, 3.324, 13.766], [8.114, 5.882, 23.23], [2.573, 6.517, 18.894], [2.863, 4.769, 22.946], [8.116, 0.631, 23.234], [4.618, 9.69, 24.759], [8.114, 9.692, 24.76], [1.118, 9.695, 24.764], [6.989, 7.721, 15.948], [2.692, 8.096, 9.524], [6.806, 4.731, 16.151], [2.503, 0.166, 15.064], [6.378, 9.466, 14.96], [3.884, 2.719, 15.873], [1.156, 10.166, 18.834], [6.159, 8.897, 19.384], [2.517, 3.667, 19.203], [3.331, 9.086, 19.577], [4.597, 5.244, 18.77], [1.715, 8.578, 15.966], [10.476, 5.515, 14.885], [6.334, 1.597, 15.676], [3.219, 8.651, 13.812], [9.024, 1.746, 16.77], [10.368, 8.016, 16.919], [2.071, 0.321, 10.146], [4.766, 5.268, 12.261], [1.105, 2.825, 12.858], [4.089, 6.147, 15.694], [4.993, 9.637, 12.483]]}, "structure_after_r2SCAN": {"cell_angstrom": [10.5, 10.5, 30.0], "elements": "Si Si Si O O Si O Si O O O O O Si O Si O Si O O O Si O O Si O O O O O Si Si Si O Si Si O Si O O O O Si O Si O O O O O Si Si O O O Si Si O O O Si O O Si O O O O O O O O O O Hf O Hf Hf Hf O O Hf O O O O O O Hf Hf O Hf Hf O O Hf Hf O O Hf Hf Hf O O O Hf O Hf O Hf Hf O O O O O Hf O O Hf O O O O O O O O O O Hf O O O O O Hf O O Hf O O O Hf Ag Ag Sr O O Sr O O O Sr O Sr O O Sr Ag Ag O Ag Ag Sr", "tags": "011111111000010101011101111100100011001111100111110000000001000010010111211122221121122112212122121221212111221211121122111121211211222121222221111111111111111111111", "positions_angstrom": [[6.223, 4.49, 6.604], [6.051, 4.545, 9.584], [9.07, 1.856, 10.68], [5.055, 0.954, 13.795], [1.107, 8.315, 13.405], [1.042, 5.69, 11.135], [0.825, 4.929, 9.695], [10.024, 0.499, 12.391], [8.802, 1.64, 12.325], [4.187, 0.811, 5.954], [7.568, 8.087, 6.056], [6.368, 3.982, 8.132], [7.666, 4.291, 5.856], [7.157, 0.062, 15.997], [9.73, 7.758, 7.537], [6.321, 4.234, 12.322], [4.166, 2.169, 8.148], [7.81, 6.62, 12.774], [9.373, 4.705, 7.791], [6.755, 6.971, 13.943], [2.012, 4.435, 16.84], [5.713, 2.124, 14.611], [4.89, 8.663, 6.409], [0.616, 4.909, 12.471], [2.324, 8.112, 14.519], [6.815, 5.92, 9.875], [2.273, 6.542, 14.858], [6.467, 9.299, 10.423], [3.679, 10.112, 8.247], [10.27, 10.38, 7.264], [7.247, 10.284, 9.41], [9.988, 9.17, 8.278], [6.169, 7.696, 6.864], [6.127, 0.39, 8.429], [6.437, 7.565, 10.114], [4.199, 5.876, 11.02], [9.416, 6.224, 5.507], [9.2, 7.764, 6.002], [9.47, 3.223, 9.974], [9.312, 7.019, 13.282], [5.991, 6.073, 16.454], [10.463, 0.922, 10.829], [10.355, 7.992, 12.479], [8.571, 9.499, 8.955], [10.389, 3.931, 8.803], [2.632, 6.06, 11.257], [7.817, 1.164, 10.032], [6.409, 3.534, 10.854], [9.613, 9.441, 12.295], [7.44, 7.519, 11.515], [9.216, 4.729, 6.161], [3.746, 9.859, 6.627], [6.428, 7.874, 8.488], [5.076, 3.48, 5.999], [2.205, 9.547, 6.087], [0.645, 10.102, 5.931], [0.906, 2.618, 6.262], [0.977, 9.071, 8.898], [0.717, 1.18, 5.459], [4.453, 4.899, 9.751], [3.995, 2.358, 6.528], [5.842, 6.102, 6.566], [2.51, 2.918, 6.136], [4.596, 0.791, 8.91], [4.239, 0.773, 10.463], [0.59, 2.769, 7.882], [10.373, 3.712, 5.585], [0.271, 7.149, 11.152], [10.183, 8.895, 5.236], [0.524, 0.948, 13.569], [7.732, 5.02, 12.563], [4.824, 7.375, 10.711], [10.748, 4.967, 22.631], [5.783, 10.241, 16.799], [9.272, 5.053, 18.741], [11.093, 3.993, 19.44], [1.999, 0.832, 22.924], [7.248, 8.741, 24.021], [3.744, 3.494, 24.023], [7.248, 10.214, 22.632], [5.598, 3.508, 20.287], [10.622, 2.286, 20.271], [7.247, 2.242, 22.438], [2.003, 1.516, 20.664], [7.255, 1.225, 18.783], [5.496, 2.197, 24.396], [1.998, 2.202, 24.396], [5.446, 0.941, 20.75], [7.2, 2.365, 20.39], [10.748, 3.496, 24.024], [3.749, 10.217, 22.638], [10.716, 7.756, 20.247], [7.245, 3.493, 24.023], [4.026, 1.394, 18.457], [1.998, 7.45, 24.397], [10.751, 8.745, 24.025], [5.578, 10.454, 18.766], [3.748, 2.245, 22.438], [9.128, 6.265, 20.78], [5.497, 0.83, 22.923], [5.495, 6.079, 22.917], [8.886, 10.226, 19.081], [7.251, 7.491, 22.434], [5.515, 6.727, 20.698], [8.994, 2.198, 24.395], [3.197, 2.821, 17.069], [9.001, 8.842, 20.653], [3.9, 2.326, 20.3], [8.999, 7.448, 24.39], [1.997, 6.084, 22.921], [7.45, 7.47, 20.307], [1.994, 4.644, 24.45], [8.7, 3.54, 19.962], [1.975, 6.215, 20.738], [9.336, 4.131, 16.963], [5.496, 4.639, 24.444], [1.964, 5.318, 18.688], [1.889, 8.805, 20.409], [10.754, 2.247, 22.44], [3.748, 8.743, 24.023], [10.38, 1.187, 18.655], [1.926, 1.54, 16.474], [10.383, 9.004, 18.597], [8.96, 1.042, 20.819], [8.996, 4.64, 24.446], [7.629, 6.222, 18.734], [10.75, 10.217, 22.637], [8.52, 10.403, 16.881], [8.894, 6.896, 16.046], [7.247, 4.964, 22.631], [3.55, 7.657, 20.325], [10.769, 6.434, 18.555], [5.499, 7.446, 24.39], [3.746, 7.494, 22.436], [10.758, 7.496, 22.437], [6.215, 3.337, 13.656], [8.996, 6.079, 22.919], [3.463, 6.624, 18.607], [3.744, 4.967, 22.635], [8.997, 0.829, 22.924], [5.5, 9.887, 24.448], [8.996, 9.889, 24.449], [2.0, 9.893, 24.453], [7.148, 7.524, 15.771], [2.762, 8.23, 9.695], [7.425, 4.422, 15.827], [2.802, 0.496, 14.414], [7.198, 9.419, 14.86], [4.663, 2.75, 15.72], [2.029, 10.084, 18.211], [7.057, 9.055, 19.076], [3.322, 3.772, 18.99], [4.206, 9.177, 19.245], [5.439, 5.27, 18.641], [1.917, 9.087, 15.787], [10.695, 5.501, 15.099], [7.095, 1.609, 15.403], [3.627, 8.756, 13.849], [9.98, 1.852, 16.364], [10.346, 8.512, 16.273], [2.08, 0.404, 10.223], [5.01, 5.232, 12.293], [0.758, 2.964, 12.931], [4.136, 6.079, 15.589], [5.631, 9.378, 12.716]]}, "run_times": ["melt and quench of 2 cells with the learned potential PET-MAD, 64 runs (165 atoms): 2,866 to 7,043 s each on 4 vCPUs (AMD EPYC, Intel Xeon).", "r²SCAN relaxation, 124 runs (165 atoms): 115 to 1,288 s each on 16 vCPUs (AMD EPYC, Intel Xeon).", "HSE06 single point, 4 runs (165 atoms): 513 to 999 s each on 16 vCPUs (AMD EPYC, Intel Xeon)."]}